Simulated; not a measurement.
{"step": "Si3H8* + Cl* → SiH3SiH2SiH2* + HCl*", "face": "CoSi₂(111)", "about": "Part of a network of reactions for the thermal atomic layer deposition of CoSi2 on itself. The slab was cut from the crystal at rev-vdW-DF2's lattice (a = 5.349 Å), and is 10.7 Å thick, with its lowest 50% of atoms held and Si outermost. In rev-vdW-DF2 it had the lowest surface energy of 18 endings of 9 low-index faces that aren't polar, each in its smallest cell, at chemical potentials midway between those of the film's equilibria with its two neighbouring solids. In rev-vdW-DF2's tests of this slab with Cl, CO and an adatom, a finer k-mesh than the energies' moved an energy of adsorption by up to 0.02 eV (1.6%), a wider cell (where the site was the same) by 0.01 eV (1.2%), and more held layers by 0.09 eV (7.5%), where the percentages are of those energies' mean size.", "method": "Plane-wave PAW DFT in our DFT code. rev-vdW-DF2 made the structures and vibrations, from starts that learned potentials proposed, and r²SCAN+rVV10, optB88-vdW and RPBE are single points on those structures. optB88-vdW is close kin to rev-vdW-DF2, so their agreement shows little, and RPBE has no dispersion, so it binds large fragments too weakly. A star marks what is adsorbed. Each fragment is alone in its cell on a clean face, where a film that grows is crowded and rough. Energies are electronic, with no zero-point energy unless they say so. The slab is Co36Si72, with its lowest 54 atoms held, in a cell of 1.12 nm² by 30 Å, with a dipole correction. Its k-mesh is 2×2 shifted for structures and 3×3 shifted for energies, which are extrapolated from a Gaussian smearing of 0.2 eV. Each energy had a search for lower electronic states. rev-vdW-DF2's also tested for a magnet, and the other methods have spin only where it found one. Wavenumbers are with the slab held still, so by the reduced mass the stretch of a bond to one of its atoms is too low, by up to about half where that atom is much the lighter. Reactants and products are each at their lowest found, and apart, from runs that aren't among those timed here. For a metal complex that any cycle doses, a whole silane, H2, O2, O3 and N2O, that is only among the forms in which it lands from the gas. Atoms count as bonded within 1.22 times the sum of their covalent radii plus 0.1 Å, and hollows of different stacking aren't told apart.", "search": "The learned potential PET-MAD began 18 scans and 40 guesses with the bonds half made, and refined the lowest, which it also tried at 24 other places. Another learned potential climbed from 32 copies of the lowest tops. DFT tried 2 of the lowest paths, and a lower one may exist. Moves between sites and conformers are taken to be faster than the step. One calculator jumped between all these structures, which is the likely cause of any warning on its trajectory's energy.", "known_errors": ["Against 15 barriers of small molecules on Ru, Rh, Ir and NiAl, derived from measurements (three are those of functionals that match molecular beams, one of them RPBE), the mean absolute error was 0.41 eV (46% of the mean size) in rev-vdW-DF2, 0.50 (55%) in r²SCAN+rVV10, 0.35 (39%) in optB88-vdW and 0.16 (18%) in RPBE. On average rev-vdW-DF2 put the 7 from the gas 0.56 eV (77%) too low, the 5 splittings on the surface 0.29 eV (31%) too low and the 3 recombinations 0.28 eV (22%) too high. In rev-vdW-DF2, 29 differences between them of over 0.2 eV (0.87 on average) were 58% off, and 86% had the right sign. So rev-vdW-DF2 missed our pass mark (0.2 eV and 25%, with differences under 50% off and 85% right in sign). RPBE met it. Trends between faces are barely tested. No measured case had a halogen, a precursor or a large ligand, or was on Mo or a silicide.", "A random 162 steps were searched again on PET-MAD alone, about three times as hard and from another seed. In rev-vdW-DF2 its top was over 0.1 eV lower (about 14% of a typical barrier) in 24, and that much higher in 11. Only 10 of the lower ones were converged saddles that lead to the products, and those were at most 0.5 eV lower.", "As a test of the program alone, VASP made r²SCAN+rVV10 single points on the same structures for 1099 steps of smaller fragments without spin. Its barriers differed from our DFT code's by a mean 0.004 eV (0.6% of their mean size), and by at most 0.03."], "outcome": "The top is a saddle that was converged on DFT's forces, with a negative curvature along its mode. DFT relaxations from its two sides gave the structures before and after it. Those could stop at 0.05 eV/Å, so either may be a shelf and no true minimum. It's the highest point of a path of several stages, not all of which DFT followed.", "top_above_the_reactants_eV": {"rev-vdW-DF2": 0.93, "r²SCAN+rVV10": 0.87, "optB88-vdW": 1.13, "RPBE": 1.08, "range": "0.26 eV, 26% of their mean size (0.26 eV without RPBE)"}, "reaction_energy_eV": {"rev-vdW-DF2": 0.04, "r²SCAN+rVV10": 0.08, "optB88-vdW": 0.17, "RPBE": -0.03, "range": "0.20 eV, of values near zero (0.13 eV without RPBE)", "signs": "too near zero to tell"}, "rates": {"about": "By transition-state theory, at kT/h over the highest in free energy of the top and the two sides, with no tunnelling, diffusion or count of equivalent paths. Where two fragments meet, a constant is per site, and is to be multiplied by both coverages. The adsorbate's atoms vibrate harmonically on a rigid slab, with imaginary modes and those under 50 cm⁻¹ raised to that, which understates the entropy of what is loosely bound.", "°C": [200, 300, 400], "forward": {"rev-vdW-DF2_zero_point_change_to_the_top_eV": -0.15, "rev-vdW-DF2_prefactor_over_the_top_at_300_°C_per_s": "1.0e+12", "log10_rate_constant_per_s": {"rev-vdW-DF2": [3.7, 5.2, 6.2], "r²SCAN+rVV10": [4.3, 5.7, 6.7], "optB88-vdW": [1.5, 3.4, 4.7], "RPBE": [2.1, 3.8, 5.1], "range": [2.8, 2.3, 2.0], "range_without_RPBE": [2.8, 2.3, 2.0]}}, "backward": {"rev-vdW-DF2_zero_point_change_to_the_top_eV": -0.11, "rev-vdW-DF2_prefactor_over_the_top_at_300_°C_per_s": "3.1e+11", "log10_rate_constant_per_s": {"rev-vdW-DF2": [3.2, 4.7, 5.7], "r²SCAN+rVV10": [4.2, 5.5, 6.4], "optB88-vdW": [2.4, 4.0, 5.1], "RPBE": [0.8, 2.7, 4.0], "range": [3.4, 2.8, 2.4], "range_without_RPBE": [1.8, 1.5, 1.3]}}}, "in_rev-vdW-DF2": {"apart": {"Si3H8*": "no bond to the slab", "Cl*": "Cl to 1 Co and 1 Si", "HCl*": "no bond to the slab", "SiH3SiH2SiH2*": "Si to 1 Co and 2 Si"}, "along_the_path": {"before": {"eV_against_the_top_on_the_structures_mesh": -1.2, "parting_Si8–H10_Å": 1.51, "forming_H10–Cl12_Å": 3.26, "bonded": "Si to 1 Co and 1 Si; H to 1 Co and 1 Si; Cl to 1 Si"}, "top": {"eV_against_the_top_on_the_structures_mesh": 0.0, "parting_Si8–H10_Å": 1.88, "forming_H10–Cl12_Å": 1.52, "bonded": "Si to 1 Co and 1 Si; H to 1 Co and 1 Si; Cl to 1 Si"}, "after": {"eV_against_the_top_on_the_structures_mesh": -0.59, "parting_Si8–H10_Å": 4.24, "forming_H10–Cl12_Å": 1.29, "bonded": "Si to 1 Co and 1 Si; H to 1 Co"}}, "at_the_top": {"bonds_to_the_slab_Å": {"Si8–Si(s)": [2.31], "Si8–Co(s)": [2.42], "H11–Co(s)": [1.56], "H11–Si(s)": [1.79], "Cl12–Si(s)": [2.54]}, "own_bonds_Å": {"Si1–H2": 1.49, "Si1–H3": 1.49, "Si1–H4": 1.5, "Si1–Si5": 2.36, "Si5–H6": 1.5, "Si5–H7": 1.5, "Si5–Si8": 2.37, "Si8–H9": 1.5, "Si8–H10": 1.88, "H10–Cl12": 1.52}, "bader_charge_e": -0.43, "bader_charges_e": {"Si1": 2.0, "Si5": 1.33, "Si8": 0.7, "Cl12": -0.42}, "work_function_eV": {"clean": 5.15, "with_it": 4.84}, "d_band_centre_of_the_bonded_atoms_when_clean_eV": -1.26, "largest_move_of_a_slab_atom_Å": 0.37, "wavenumbers_cm-1": "649i 38 51 58 69 76 105 121 140 174 227 333 352 394 423 431 469 503 513 599 612 675 692 743 805 827 877 895 911 1591 2104 2111 2121 2134 2150 2154", "structure_Å": "Si1 0.00 0.00 3.49; H2 0.87 0.76 2.55; H3 0.40 0.32 4.90; H4 0.17 -1.47 3.26; Si5 -2.26 0.63 3.20; H6 -3.07 -0.44 2.54; H7 -2.90 0.95 4.52; Si8 -2.39 2.59 1.88; H9 -1.79 3.75 2.61; H10 -4.13 2.23 2.51; H11 -3.61 3.97 0.94; Cl12 -5.63 2.02 2.57; Co(s) -3.25 3.12 -0.32; Si(s) -1.18 1.98 0.01; Si(s) -3.20 5.44 0.01; Si(s) -5.22 1.99 0.06"}}, "notes": ["Si3H8* is taken as it lands from the gas, with no full bond from its Si to the slab. A form with one may be much lower, and may be the one in which it lands on another face."], "doubts": ["Some of these results are doubtful; see the notes after them."], "notes_on_the_results": {"doubts": ["SiH3SiH2SiH2* has a pose 0.38 eV lower in rev-vdW-DF2 that counts as broken, though its Si–H distance is only 2.06 Å, so its energy depends on where a bond is taken to end.", "The minimum just before the top, with the reactants side by side, lies 0.28 eV below them apart, so the barrier from there is that much higher."]}, "run_times": ["a search for a fragment's poses with the learned potential PET-MAD (119 atoms): 894 s on 16 vCPUs (AMD EPYC).", "a search for a step's saddles with the learned potential PET-MAD (120 atoms): 3,864 s on 16 vCPUs (AMD EPYC).", "rev-vdW-DF2 search for a saddle and its ends in our DFT code, with the learned potential PET-MAD choosing the steps, 2 runs (120 atoms): 195 to 7,059 s each on 16 vCPUs (AMD EPYC).", "rev-vdW-DF2 relaxation of a slab in our DFT code (108 atoms): 32 s on 16 vCPUs (AMD EPYC).", "rev-vdW-DF2 single point on a slab in our DFT code, with a search for lower electronic states, 3 runs (108 to 120 atoms): 27 to 509 s each on 16 vCPUs (AMD EPYC).", "r²SCAN+rVV10 single point on a slab in our DFT code, with a search for lower electronic states, 2 runs (108 to 120 atoms): 159 to 308 s each on 16 vCPUs (AMD EPYC).", "optB88-vdW single point on a slab in our DFT code, with a search for lower electronic states, 2 runs (108 to 120 atoms): 43 to 48 s each on 16 vCPUs (AMD EPYC).", "RPBE single point on a slab in our DFT code, with a search for lower electronic states, 2 runs (108 to 120 atoms): 38 to 64 s each on 16 vCPUs (AMD EPYC).", "searches for saddles and their ends with a learned potential, and not DFT (120 atoms): 10 s on one shared H100.", "rev-vdW-DF2 force constants of an adsorbate by finite differences in our DFT code, 2 runs (120 atoms): 667 to 706 s each on 16 vCPUs (AMD EPYC, Intel Xeon)."]}